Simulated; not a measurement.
{"material": "Sn(100) on KCl(001) (rock salt structure)", "family": "metal films on oxides and halides", "design": {"metal": "Sn(100)", "substrate": "KCl(001)"}, "interface": "Sn(100) on KCl(001) (rock salt structure)", "metal_structure": "β-tin", "model": "A clean film on a clean face, at 0 K. It is strained to a common cell with at least six of its atoms to a layer, and never to a smaller one or a multiple of that, even where the two lattices match, so it usually meets the face at many different sites. The work of adhesion is the work to part them, or twice the metal's surface energy if that is less. The contact angle follows from it by the Young–Dupré equation.", "method": "r²SCAN+rVV10 with PAW, in the DFT code. The learned potential PET-MAD searched for the face's reconstruction and the film's placing, and DFT relaxed the lowest that it found, with the ceramic's lower half held and the film's outer layers rigid. There is no dipole correction. Each material's crystal, the ceramic's surface energy and the metal's were calculated once beforehand, and aren't among this design's timed runs. The crystals are from the DFT code, and a surface energy whose method isn't given above is from the DFT code.", "check_against_measurements": {"summary": "The work of adhesion was compared with published wetting, mostly read at second hand (Harding 1970, Ogino 1973, Li 1992, Gladkikh 2015, and others). Nearly all is of liquid drops, whose works were divided by 0.78, the median ratio of the liquids' measured tensions to the calculated surface energies. On 46 pairs, changes were 0.73 J/m² off, against 0.84 for predicting none, but changes of substrate alone were no better than predicting none, and Fe, Co and Ni on silica came out about 1 J/m² too low. So the least change is supported only for a change of metal. A single contact angle, fitted to all pairs, does better, at 0.60. Pairs that reacted in the laboratory were left out, though some are allowed here, such as Ti on MgO. The angle was not scored, and the height and the barrier are unchecked. Three pairs that were found later, on Y₂O₃ and BaTiO₃, were missed by 0.4 to 0.6 J/m², and leave those figures nearly as they are. Only 16 of the listed crystals were compared, so the rest are unchecked, as are films of Sb, Bi and compounds.", "properties": {"work of adhesion": {"bar": "missed, with an error in a change of 0.73 J/m² where at most 0.45 was allowed, and 73% of signs right where 80% were needed", "least_change_taken_as_resolved": "0.8 J/m²"}}, "failed": {"a work of adhesion's change between two substrates": "an error in a change of 0.68 J/m², against a bar of 0.45 and 0.60 for predicting no change"}}, "known_limit": "The work to part is the strained film's, while the metal's surface energy is the unstrained one. The contact angle, the cap on the work of adhesion and any interface energy therefore mix the two, and may be biased where the strain changes the film's area by over 5%, as it does in this cell. The size of that bias wasn't calculated.", "caution": "Some of these results are doubtful; see the notes after them.", "work_of_adhesion_J_per_m2": 0.25, "work_to_part_J_per_m2": 0.25, "work_to_part_before_sides_relax_J_per_m2": 0.25, "work_to_part_by_PET_MAD_J_per_m2": 0.05, "given_back_as_sides_relax_J_per_m2": {"film": 0.0, "ceramic": 0.0}, "contact_angle_degrees": null, "metal_surface_energy_J_per_m2": 0.59, "ceramic_surface_energy_mean_of_both_faces_J_per_m2": 0.21, "first_layer_above_highest_ceramic_atom_angstrom": 3.5, "first_layer_to_nearest_ceramic_atom": {"Sn–K": {"least_angstrom": 3.71, "mean_angstrom": 4.0, "film_atoms": 12, "film_atoms_near_the_least": 8, "near_means_within_angstrom": 0.35}, "Sn–Cl": {"least_angstrom": 3.38, "mean_angstrom": 3.94, "film_atoms": 12, "film_atoms_near_the_least": 2, "near_means_within_angstrom": 0.35}}, "in_the_top_angstrom_of_a_cell_of_the_bare_face": "1 Cl and 1 K", "area_angstrom2": 116.6, "film_principal_strains": [0.0579, -0.0073], "angle_as_laid_between_film_shortest_in_plane_bond_and_face_shortest_repeat_degrees": 14.0, "k_mesh": [3, 2, 1], "electron_barrier_with_HSE06_edges_eV": 3.19, "ceramic_HSE06_gap_on_its_mesh_eV": 6.6, "barrier_range_over_the_middle_atoms_eV": 0.08, "barrier_definition": "The bulk's HSE06 conduction edge, lined up on the electrostatic potential at the slab's middle atoms, less the slab's r²SCAN+rVV10 Fermi level. The range is the span of those atoms' line-ups. That span is between single sites of a thin, relaxed slab, and isn't the mean's error. In 173 test designs the innermost atoms alone moved the mean by at most about 0.25 eV.", "structure_relaxed_by_PET_MAD": {"cell_angstrom": [[4.409, 8.818, 0.0], [-8.818, 8.818, 0.0], [0.0, 0.0, 29.484]], "elements": ["K", "K", "K", "K", "K", "K", "Cl", "Cl", "Cl", "Cl", "Cl", "Cl", "K", "K", "K", "K", "K", "K", "Cl", "Cl", "Cl", "Cl", "Cl", "Cl", "K", "K", "K", "K", "K", "K", "Cl", "Cl", "Cl", "Cl", "Cl", "Cl", "Sn", "Sn", "Sn", "Sn", "Sn", "Sn", "Sn", "Sn", "Sn", "Sn", "Sn", "Sn", "Sn", "Sn", "Sn", "Sn", "Sn", "Sn", "Sn", "Sn", "Sn", "Sn", "Sn", "Sn", "Sn", "Sn", "Sn", "Sn", "Sn", "Sn", "Sn", "Sn", "Sn", "Sn", "Sn", "Sn", "Sn", "Sn", "Sn", "Sn", "Sn", "Sn", "Sn", "Sn", "Sn", "Sn", "Sn", "Sn"], "positions_angstrom": [[-2.203, 6.613, 5.518], [-2.203, 11.022, 5.518], [-6.612, 6.613, 5.518], [-6.612, 11.022, 5.518], [2.206, 6.613, 5.518], [-2.203, 2.204, 5.518], [-4.409, 4.409, 5.5], [-4.409, 8.818, 5.5], [-4.409, 13.227, 5.5], [-8.818, 8.818, 5.5], [0.0, 4.409, 5.5], [0.0, 8.818, 5.5], [-4.409, 4.409, 8.635], [-4.409, 8.818, 8.635], [-4.409, 13.227, 8.635], [0.0, 0.0, 8.635], [0.0, 4.409, 8.635], [0.0, 8.818, 8.635], [-2.204, 6.613, 8.635], [-2.204, 11.022, 8.635], [-6.613, 6.613, 8.635], [-6.613, 11.022, 8.635], [2.204, 6.613, 8.635], [-2.204, 2.204, 8.635], [-2.232, 6.624, 11.764], [-2.216, 11.047, 11.776], [-2.216, 15.432, 11.797], [-6.608, 11.006, 11.761], [2.224, 6.629, 11.772], [2.19, 11.021, 11.77], [-4.407, 4.407, 11.745], [-4.408, 8.818, 11.767], [-4.43, 13.233, 11.756], [-0.0, 0.015, 11.738], [0.011, 4.424, 11.874], [-0.03, 8.819, 11.813], [-4.372, 14.99, 15.45], [-2.914, 17.868, 15.459], [-8.094, 20.741, 15.474], [-1.399, 20.866, 15.506], [-6.538, 23.822, 15.586], [-5.078, 26.738, 15.33], [-1.828, 13.442, 15.45], [-0.369, 16.312, 15.418], [-5.47, 19.376, 15.509], [1.07, 19.258, 15.505], [-4.071, 22.184, 15.246], [-7.043, 16.258, 15.565], [-2.676, 11.807, 18.14], [-1.198, 14.733, 18.132], [-6.334, 17.689, 18.167], [0.27, 17.633, 18.131], [-4.847, 20.641, 18.16], [-3.453, 23.47, 18.108], [-5.035, 13.669, 18.146], [-3.561, 16.579, 18.144], [-8.723, 19.495, 18.151], [-2.081, 19.506, 18.139], [-7.253, 22.42, 18.175], [-5.725, 25.457, 18.131], [-4.584, 14.554, 21.05], [-3.114, 17.494, 21.05], [-8.258, 20.433, 21.05], [-1.644, 20.433, 21.05], [-6.788, 23.372, 21.05], [-5.318, 26.312, 21.05], [-1.644, 13.82, 21.05], [-0.175, 16.759, 21.05], [-5.318, 19.698, 21.05], [1.295, 19.698, 21.05], [-3.849, 22.638, 21.05], [-6.788, 16.759, 21.05], [-2.747, 11.615, 23.984], [-1.277, 14.554, 23.984], [-6.421, 17.494, 23.984], [0.193, 17.494, 23.984], [-4.951, 20.433, 23.984], [-3.482, 23.372, 23.984], [-4.951, 13.82, 23.984], [-3.481, 16.759, 23.984], [-8.625, 19.698, 23.984], [-2.012, 19.698, 23.984], [-7.156, 22.638, 23.984], [-5.686, 25.577, 23.984]]}, "structure_relaxed_by_DFT": {"cell_angstrom": [[4.409, 8.818, 0.0], [-8.818, 8.818, 0.0], [0.0, 0.0, 29.484]], "elements": ["K", "K", "K", "K", "K", "K", "Cl", "Cl", "Cl", "Cl", "Cl", "Cl", "K", "K", "K", "K", "K", "K", "Cl", "Cl", "Cl", "Cl", "Cl", "Cl", "K", "K", "K", "K", "K", "K", "Cl", "Cl", "Cl", "Cl", "Cl", "Cl", "Sn", "Sn", "Sn", "Sn", "Sn", "Sn", "Sn", "Sn", "Sn", "Sn", "Sn", "Sn", "Sn", "Sn", "Sn", "Sn", "Sn", "Sn", "Sn", "Sn", "Sn", "Sn", "Sn", "Sn", "Sn", "Sn", "Sn", "Sn", "Sn", "Sn", "Sn", "Sn", "Sn", "Sn", "Sn", "Sn", "Sn", "Sn", "Sn", "Sn", "Sn", "Sn", "Sn", "Sn", "Sn", "Sn", "Sn", "Sn"], "positions_angstrom": [[-2.203, 6.613, 5.518], [-2.203, 11.022, 5.518], [-6.612, 6.613, 5.518], [-6.612, 11.022, 5.518], [2.206, 6.613, 5.518], [-2.203, 2.204, 5.518], [-4.409, 4.409, 5.5], [-4.409, 8.818, 5.5], [-4.409, 13.227, 5.5], [-8.818, 8.818, 5.5], [0.0, 4.409, 5.5], [0.0, 8.818, 5.5], [-4.409, 4.409, 8.635], [-4.409, 8.818, 8.635], [-4.409, 13.227, 8.635], [0.0, 0.0, 8.635], [0.0, 4.409, 8.635], [0.0, 8.818, 8.635], [-2.204, 6.613, 8.635], [-2.204, 11.022, 8.635], [-6.613, 6.613, 8.635], [-6.613, 11.022, 8.635], [2.204, 6.613, 8.635], [-2.204, 2.204, 8.635], [-2.219, 6.622, 11.72], [-2.203, 11.042, 11.74], [-2.211, 15.433, 11.759], [-6.607, 11.008, 11.734], [2.223, 6.613, 11.73], [2.198, 11.017, 11.728], [-4.403, 4.411, 11.744], [-4.406, 8.816, 11.763], [-4.415, 13.228, 11.749], [-0.001, 0.006, 11.746], [0.006, 4.414, 11.796], [-0.011, 8.816, 11.765], [-4.315, 15.11, 15.281], [-2.835, 18.0, 15.27], [-8.018, 20.918, 15.278], [-1.335, 20.979, 15.31], [-6.494, 23.889, 15.412], [-5.001, 26.878, 15.204], [-1.93, 13.302, 15.283], [-0.432, 16.2, 15.266], [-5.549, 19.219, 15.348], [0.998, 19.132, 15.319], [-4.139, 22.078, 15.168], [-7.099, 16.195, 15.379], [-2.684, 11.772, 17.907], [-1.212, 14.71, 17.912], [-6.34, 17.676, 17.937], [0.264, 17.615, 17.93], [-4.848, 20.625, 17.95], [-3.444, 23.474, 17.918], [-5.021, 13.683, 17.926], [-3.545, 16.602, 17.918], [-8.707, 19.526, 17.93], [-2.068, 19.526, 17.897], [-7.251, 22.417, 17.946], [-5.717, 25.466, 17.914], [-4.584, 14.547, 20.81], [-3.114, 17.486, 20.81], [-8.258, 20.426, 20.81], [-1.644, 20.426, 20.81], [-6.788, 23.365, 20.81], [-5.318, 26.304, 20.81], [-1.644, 13.812, 20.81], [-0.175, 16.751, 20.81], [-5.318, 19.691, 20.81], [1.295, 19.691, 20.81], [-3.849, 22.63, 20.81], [-6.788, 16.751, 20.81], [-2.746, 11.608, 23.744], [-1.277, 14.547, 23.744], [-6.421, 17.486, 23.744], [0.193, 17.486, 23.744], [-4.951, 20.426, 23.744], [-3.481, 23.365, 23.744], [-4.951, 13.812, 23.744], [-3.481, 16.751, 23.744], [-8.625, 19.691, 23.744], [-2.012, 19.691, 23.744], [-7.155, 22.63, 23.744], [-5.686, 25.569, 23.744]]}, "notes_on_the_results": {"warnings": ["The first layer's atoms have moved sideways against one another by 0.6 Å in rms, so that layer has turned or rearranged under the rest of the film, and the results are for that structure. In PET-MAD this placing takes 0.05 J/m² to part, against a median of 0.05 for all 16."], "why_null": "Values of contact_angle_degrees that aren't known to be sound are left out."}, "run_times": ["search of a film's placings with PET-MAD (84 atoms): 52 s on 16 vCPUs (Intel Xeon).", "r²SCAN+rVV10 relaxation of a slab, 5 runs (36 to 84 atoms): 44 to 317 s each on 16 vCPUs (AMD EPYC, Intel Xeon).", "r²SCAN+rVV10 relaxation of a joined cell (84 atoms): 110 s on 16 vCPUs (AMD EPYC).", "r²SCAN+rVV10 relaxation of a bare slab, 2 runs (36 atoms): 24 to 28 s each on 16 vCPUs (AMD EPYC).", "r²SCAN+rVV10 relaxation of a bare film in the DFT code, 2 runs (48 atoms): 45 to 77 s each on 16 vCPUs (AMD EPYC).", "r²SCAN+rVV10 single point of a crystal (2 atoms): 8 s on 16 vCPUs (Intel Xeon).", "HSE06 single point of a crystal (2 atoms): 11 s on 16 vCPUs (Intel Xeon).", "r²SCAN+rVV10 single point of a joined cell (84 atoms): 24 s on 16 vCPUs (AMD EPYC)."]}